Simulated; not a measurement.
{"formula": "ScOBr", "space_group": "Pmmn", "property": "dielectric response", "method": {"name": "r²SCAN perturbation theory for the field, and r²SCAN+rVV10 finite displacements for the vibrations, at 0 K", "program": "dft", "known_error": "In our tests against measurements, in r²SCAN, electronic permittivities under 5, in transition metals' compounds, were typically 10% off (4 crystals), and static ones under 20 were 4% off (85, mostly measured at room temperature)."}, "notes": ["The indices and the reflectance, at normal incidence, hold well below the gap and above the vibrations, and the polarisability is by Clausius and Mossotti's relation. A single permittivity is a mean over directions, and the single index and the reflectance follow from the mean electronic permittivity. The principal indices are listed lowest first, and the birefringence is their spread.", "Tensors have x along a and y in the plane of a and b, and a Born tensor is that of the atom at its site's listed position, with a row for each direction of the field.", "The listed frequencies are harmonic, at Γ and transverse, with each degenerate set given once. Stability away from Γ wasn't calculated.", "The remaining notes are on the crystal's structure and ground state.", "The gap in r²SCAN+rVV10 is typically 20 to 30% too narrow, by our tests."], "caution": "The crystal's structure or ground state is in some doubt; see the notes after the results.", "structure": {"origin_choice": 2, "cell": {"a": 3.547, "b": 3.936, "c": 8.656}, "sites": [["Sc", "2a", 0.25, 0.25, 0.1066], ["O", "2b", 0.25, 0.75, 0.0319], ["Br", "2b", 0.25, 0.75, 0.6654]], "relaxed_in": "r²SCAN+rVV10", "starting_structure": "a measured one from the Crystallography Open Database"}, "values": {"static_permittivity": 8.85, "electronic_permittivity": 3.82, "ionic_permittivity": 5.02, "refractive_index": 1.96, "principal_refractive_indices": [1.872, 1.899, 2.087], "birefringence": 0.215, "reflectance_below_the_gap": 0.104, "electronic_polarisability_Å3_per_formula_unit": 6.99, "static_permittivity_tensor": [[12.8, 0, 0], [0, 8.81, 0], [0, 0, 4.93]], "electronic_permittivity_tensor": [[4.36, 0, 0], [0, 3.5, 0], [0, 0, 3.61]], "born_charges_e": [{"site": "Sc", "mean": 3.52, "tensor": [[4.2, 0, 0], [0, 3.68, 0], [0, 0, 2.67]]}, {"site": "O", "mean": -2.52, "tensor": [[-2.64, 0, 0], [0, -3.24, 0], [0, 0, -1.68]]}, {"site": "Br", "mean": -1.0, "tensor": [[-1.56, 0, 0], [0, -0.44, 0], [0, 0, -0.99]]}], "infrared_active_frequencies_cm-1": [58, 151, 249, 341, 433, 528], "permittivity_that_each_adds": [0.39, 1.01, 0.13, 1.81, 1.38, 0.31], "other_optical_frequencies_cm-1": [48, 96, 143, 235, 257, 349, 380, 482, 583], "highest_polar_longitudinal_frequency_cm-1": 640}, "ground_state": {"method": "r²SCAN+rVV10", "program": "dft", "energy_above_hull_meV_per_atom": 0, "magnetic_order": "none"}, "notes_on_the_results": {"notes": ["Light that passes straight through the layers has indices of 1.872 and 2.087, which differ by 0.215.", "For a field straight across the layers the static permittivity is 4.93. Of the 5.02 that the ions add to the mean permittivity, 1.81 comes from the vibration at 341 cm⁻¹ (kinetic energy 76% O and 24% Sc), 1.38 from that at 433 cm⁻¹ (73% O and 27% Sc) and 1.01 from that at 151 cm⁻¹ (44% Sc, 43% Br and 13% O). The lowest vibration that adds 0.1 or more is at 58 cm⁻¹ (43% Br, 41% Sc and 15% O), and adds 0.39. The polar vibrations' mean frequency, weighted by what each adds and taken over inverse squares, is 164 cm⁻¹.", "The lowest optical vibration's kinetic energy is 100% Br, and the highest one's 98% O.", "The structure's symmetry forbids piezoelectricity.", "The remaining notes are on the crystal's structure and ground state.", "Learned potentials relaxed some other structures of this formula and put them higher, and DFT didn't calculate them, so one may still be lower."]}, "run_times": {"this_property": ["r²SCAN+rVV10 finite-difference Γ-point phonons with their ground state (6 atoms, 80 k-points): 15 s on 16 vCPUs (Intel Xeon).", "r²SCAN DFPT permittivity and Born charges with their ground state (6 atoms, 80 k-points, further k-points of its own for the field's response): 20 s on 4 vCPUs (AMD EPYC).", "Together these used 5.3 vCPU-minutes."]}}